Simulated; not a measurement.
{"formula": "ScRuAl2", "space_group": "P2_1/m", "property": "relaxed structure and formation energy", "method": {"name": "r²SCAN", "program": "dft", "known_error": "On alloys and other crystals with few anions or none in our tests, it missed measured formation enthalpies by 0.05 eV per atom and volumes by 1.5% on average. Its competing phases and elements may have used any of our builds. Put on one zero, their energies agreed within 0.13 meV per atom in nine of ten, but about one magnetic run in fifty ended in another state."}, "notes": ["A learned potential took the relaxation's first steps, and DFT finished it. No distortion of lower symmetry was looked for, except any that an order of spins or orbitals brings, so the crystal may be unstable against one.", "The hull is built from a list of measured and predicted phases of these elements, in the same method. Most of those were relaxed by a learned potential and then loosely by DFT, which in a few left the potential's cell as it was.", "In our tests the cohesive energies of 22 transition metals missed by 0.4 eV per atom on average, and a compound carries its elements' errors in proportion.", "The states at the Fermi level are averaged over about 0.1 eV.", "The formation energy is relative to hcp Sc (ferromagnetic in r²SCAN, unlike the real metal; the moments lower that metal by about 40 meV per Sc atom), hcp Ru and fcc Al."], "structure": {"cell": {"a": 4.385, "b": 6.215, "c": 5.157, "beta": 107.89}, "sites": [["Sc", "2e", 0.0522, 0.25, 0.1428], ["Ru", "2e", 0.868, 0.25, 0.6021], ["Al", "4f", 0.406, 0.0461, 0.7211]], "relaxed_in": "r²SCAN", "before_relaxation": {"source": "a calculated one from the Alexandria database", "space_group": "P2_1/m", "cell": {"a": 4.402, "b": 6.235, "c": 5.183, "beta": 107.7}, "sites": [["Sc", "2e", 0.0521, 0.25, 0.1423], ["Ru", "2e", 0.8681, 0.25, 0.6025], ["Al", "4f", 0.4065, 0.0452, 0.7231]]}}, "values": {"formation_energy_eV_per_atom": -0.627, "energy_above_hull_meV_per_atom": 95, "cohesive_energy_eV_per_atom": 5.0, "band_gap_eV": 0.0, "states_at_fermi_level_per_eV_per_atom": 0.43, "unenhanced_sommerfeld_coefficient_mJ_per_K2_per_mol_of_atoms": 1.0, "density_g_per_cm3": 4.97, "volume_Å3_per_atom": 16.72, "magnetic_order": "none", "dimensions_of_bonding": 3, "is_polar": false, "nearest_neighbours_Å": {"Ru–Al": 2.53, "Sc–Ru": 2.65}, "neighbours": {"Sc": "4 Ru (1 at 2.65, 1 at 2.73 and 2 at 3.35 Å), 10 Al at 2.92 to 3.29 Å and 2 Sc at 3.41 Å", "Ru": "6 Al (2 at 2.53, 2 at 2.58 and 2 at 2.62 Å) and 4 Sc (1 at 2.65, 1 at 2.73 and 2 at 3.35 Å)", "Al": "3 Ru (1 at 2.53, 1 at 2.58 and 1 at 2.62 Å), 3 Al (1 at 2.53, 1 at 2.71 and 1 at 2.80 Å) and 5 Sc at 2.92 to 3.29 Å"}, "shortest_distances_of_other_pairs_Å": {"Ru–Ru": 3.59}, "lowest_mixture_of_other_formulas": [{"formula": "Sc6Ru5Al7", "space_group": "P6_3/mcm", "share_of_atoms": 0.375, "formation_energy_eV_per_atom": -0.714, "structure_is_by_analogy": true}, {"formula": "Sc2RuAl3", "space_group": "P6_3/mmc", "share_of_atoms": 0.375, "formation_energy_eV_per_atom": -0.698, "structure_is_from": "the Materials Project"}, {"formula": "RuAl2", "space_group": "Fddd", "share_of_atoms": 0.25, "formation_energy_eV_per_atom": -0.769, "structure_is_from": "the Materials Project"}], "energy_above_that_mixture_meV_per_atom": 95}, "notes_on_the_results": {"notes": ["Another structure of this formula, one built by analogy in space group Fm-3m, lies 26 meV per atom above the crystal.", "No lower state came from starting with parallel or opposed spins."]}, "run_times": {"relaxation_and_ground_state": ["The learned potential PET-MAD, first guess at the structure, which DFT may not use (8 atoms): 10 s on 4 vCPUs (Intel Xeon).", "r²SCAN single point, 8 runs (8 atoms): from 5 s (252 k-points, light settings) to 14 s (252 k-points, spin-polarised, light settings) on 4 vCPUs (AMD EPYC), summing to 72 s.", "r²SCAN single point, 5 runs: from 6 s to 23 s (both of those: 16 atoms, 126 k-points, spin-polarised, light settings) on 16 vCPUs, summing to 62 s.", "r²SCAN relaxation (8 atoms, 264 k-points, 7 steps): 12 s on 16 vCPUs (Intel Xeon).", "r²SCAN single point with band energies (8 atoms, 350 k-points, bands at 491 k-points): 20 s on 16 vCPUs (Intel Xeon).", "Together these used 31 vCPU-minutes."]}}